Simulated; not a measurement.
{"molecule": "P(CF3)", "what": "The cross section and rate for the ionisation of (trifluoromethyl)phosphorus by electrons, with its polarisability, in the gas", "formula": "CF3P", "ligands": {"CF3": "trifluoromethyl"}, "about": "Each species is calculated as one molecule in vacuum, in its lowest form found. Molecules are chosen to fill series, and some have never been made.", "series": ["The ions of M(CF3), in the gas", "The ions of PX, in the gas", "The ions of PHₙ(CF3), in the gas", "The ions of P(CF3)ₙ, in the gas"], "method": {"structure": "The lowest form found of the neutral, a triplet, from starts that the learned potential OrbMol-v2 proposed. It was relaxed in ωB97X-D3(BJ), in PySCF.", "cross_section": "The binary-encounter-Bethe (BEB) model of Kim and Rudd (Phys. Rev. A 50, 3954), a formula with no fitted constant, on the binding and kinetic energies of Hartree–Fock orbitals from PySCF 2.15.1. Those are in def2-TZVP. The level with the largest share (95%) of the orbital that ωB97X-D3(BJ)'s ion lacks is moved to ωB97M-V's vertical ionisation energy, as is any that lies above that, and the others keep Hartree–Fock's energies, which are often too deep. The rates depend strongly on those levels, so they're rougher than the peak. It's the total over all the ions that a collision gives, but leaves out excitation followed by autoionisation. Orbitals of like energies are listed together. Atoms beyond Ne have that basis uncontracted, and SBKJC core potentials, after Huo and Kim (Chem. Phys. Lett. 319, 576). Ionisation from those cores is left out.", "on_G₀W₀'s_levels": "The same sum, on ωB97X-D3(BJ)'s orbitals in that basis, with their binding energies from PySCF's G₀W₀ (density-fitted, by analytic continuation), and with no level moved. Each estimates a band of the photoelectron spectrum, without spin–orbit coupling, though beyond about 20 eV a real band often breaks up into satellites. Levels that DFT puts deeper than 40 eV only keep DFT's energies, and are marked so. A level's make-up is Löwdin's, in the free atoms' orbitals. Each spin has levels of its own, which only roughly stand for the ion's multiplets.", "dipole_and_polarisability": "ωB97M-V without its VV10 term, in PySCF, with all electrons in x2c-TZVPPall and diffuse functions. The polarisability is the electronic part alone, from the dipole in small static fields."}, "checks_against_measurements": ["On 13 measured peak cross sections of main-group molecules (etchants, CO2 and halides of Si, Ga, Ge and Sn), BEB on Hartree–Fock's levels is off by a mean of 1.54 Å² (20.6%), and it misses the limits that were set beforehand (20% in values, 50% in their differences, and 85% of those with the right sign). Its mean signed error is -9.8%, and its largest is 3.71 Å². Its differences between related molecules are 38% off, and 10 of the 11 that are clearly not zero have the right sign. On those 13, BEB on G₀W₀'s levels is off by 22.7%, and misses the limits too. On 7 more (alcohols, oxides of nitrogen and C2H2), which are too few to judge, the two are off by 12.5% and 20.6%, or 16.1% and 19.5% with a rough value for SiMe4.", "The rates, and the cross sections away from the peak, aren't checked.", "On 240 measured photoelectron bands up to 20 eV, of 50 small closed-shell molecules with no metal (matched in order), G₀W₀ is off by a mean of 0.24 eV (1.6%) and at most 1.0 eV, which passes the limit of 3% that was set beforehand. On 58 measured first bands of closed shells, many with heavy atoms, G₀W₀ is off by a mean of 0.15 eV (1.3%) and at most 0.5 eV, which passes the limit of 3% that was set beforehand. Radicals' aren't checked.", "On 16 measured polarisabilities (of hydrides, halides, three metallocenes and OsO4), ωB97M-V is off by a mean of 0.31 Å³ (3.6%), which passes the limit of 6% that was set beforehand, as do its trends. It had no case like this one, so this counts as unchecked."], "vertical_ionisation_energy_eV": {"ωB97M-V": 10.44, "PBE0-D3(BJ)": 10.66, "r²SCAN-D4": 10.68, "B2GP-PLYP-D3(BJ)": 10.59, "CCSD(T)": 10.65}, "Hartree–Fock_orbitals_[binding_eV,kinetic_eV,electrons]": [[11.4, 18.7, 2, "moved to the ionisation energy"], [12.7, 35.0, 1], [13.6, 46.3, 1], [17.7, 48.7, 1], [17.8, 94.5, 2], [18.2, 90.9, 4], [19.4, 84.7, 4], [20.3, 57.7, 1], [22.4, 75.5, 4], [23.1, 54.4, 1], [24.4, 50.9, 1], [26.8, 72.8, 1], [27.5, 55.9, 1], [44.6, 105.3, 4], [47.1, 91.5, 2], [313.3, 436.5, 2], [716.8, 1013.4, 6]], "BEB_cross_section_Å²": {"12 eV": 0.249, "15 eV": 0.824, "20 eV": 1.8, "30 eV": 3.93, "50 eV": 6.15, "70 eV": 6.96, "100 eV": 7.19, "200 eV": 6.27, "500 eV": 4.01, "1000 eV": 2.52}, "its_peak": {"eV": 96, "Å²": 7.19}, "BEB_rate_coefficient_for_Maxwellian_electrons_m³_per_s": {"kT = 2 eV": {"value": 1.3e-16, "with_the_methods'_highest_and_lowest_ionisation_energies": [1.1e-16, 1.3e-16]}, "kT = 3 eV": {"value": 1.1e-15, "with_the_methods'_highest_and_lowest_ionisation_energies": [9.7e-16, 1.1e-15]}, "kT = 5 eV": {"value": 7.1e-15, "with_the_methods'_highest_and_lowest_ionisation_energies": [6.7e-15, 7.1e-15]}, "kT = 10 eV": {"value": 4e-14, "with_the_methods'_highest_and_lowest_ionisation_energies": [3.9e-14, 4e-14]}}, "on_G₀W₀'s_levels": {"G₀W₀_levels_[binding_eV,kinetic_eV,electrons,make-up]": [[10.7, 20.6, 2, "93% P 3p"], [12.2, 47.0, 1, "39% P 3p, 29% F 2p"], [12.8, 52.7, 1, "36% P 3p, 36% F 2p"], [15.4, 96.5, 2, "100% F 2p"], [16.0, 91.1, 4, "97% F 2p"], [16.6, 49.0, 1, "49% F 2p, 48% P 3s"], [17.0, 85.1, 4, "99% F 2p"], [17.9, 53.6, 1, "54% F 2p, 35% P 3s"], [20.3, 77.2, 4, "75% F 2p"], [20.9, 48.8, 1, "42% F 2p, 31% C 2p"], [21.7, 53.3, 1, "43% F 2p, 27% P 3s"], [23.9, 70.5, 1, "41% F 2p, 22% C 2s"], [24.0, 55.3, 1, "28% F 2p, 22% P 3s"], [38.3, 105.7, 4, "82% F 2s"], [40.9, 89.8, 2, "69% F 2s, 20% C 2s"], [286.6, 436.0, 2, "100% C 1s", "DFT's"], [675.0, 1012.8, 6, "100% F 1s", "DFT's"]], "BEB_cross_section_Å²": {"12 eV": 0.18, "15 eV": 0.748, "20 eV": 2.03, "30 eV": 4.54, "50 eV": 7.02, "70 eV": 7.9, "100 eV": 8.14, "200 eV": 7.07, "500 eV": 4.49, "1000 eV": 2.82}, "its_peak": {"eV": 95, "Å²": 8.14}, "BEB_rate_coefficient_for_Maxwellian_electrons_m³_per_s": {"kT = 2 eV": 1.1e-16, "kT = 3 eV": 1e-15, "kT = 5 eV": 7.6e-15, "kT = 10 eV": 4.5e-14}, "agreement": "Its first level, at 10.73 eV, is 3% above ωB97M-V's vertical ionisation energy without its spin–orbit shift. Its peak is 13% above that on Hartree–Fock's levels, and its rate at kT = 3 eV is 2% below theirs."}, "in_ωB97M-V": {"dipole_moment_D": 1.59, "mean_polarisability_Å³": 6.13}, "atoms_in_ωB97X-D3(BJ)_Å": "P 0.000 0.000 0.000; F -0.649 -0.809 -2.478; C -0.336 0.324 -1.821; F -1.361 1.181 -1.991; F 0.737 0.858 -2.436", "run_times": ["ωB97X-D3(BJ) relaxations of a neutral species, with its vibrations, and its single points in four functionals and with spin–orbit coupling, and its ions at that structure, its Hartree–Fock orbitals and its dipole in small fields, in PySCF (5 atoms): 342 s on 4 vCPUs (AMD EPYC).", "ωB97X-D3(BJ) single points of a neutral and its cation, with the neutral's Hartree–Fock orbitals and G0W0 levels, in PySCF (5 atoms): 51 s on 4 vCPUs (Intel Xeon)."]}